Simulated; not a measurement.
{"step": "SiBr2Cl* → SiBr2* + Cl*", "face": "ScSi(010)", "about": "Part of a network of reactions for the thermal atomic layer deposition of ScSi on itself. The slab was cut from the crystal at rev-vdW-DF2's lattice (a = 3.975, b = 9.870, c = 3.658 Å), and is 7.6 Å thick, with its lowest 50% of atoms held and Sc and Si outermost. In rev-vdW-DF2 it had the lowest surface energy of 26 endings of 9 low-index faces that aren't polar, each in its smallest cell, at chemical potentials midway between those of the film's equilibria with its two neighbouring solids. In rev-vdW-DF2's tests of this slab with Cl, CO and an adatom, a finer k-mesh than the energies' moved an energy of adsorption by up to 0.01 eV (0.6%), a wider cell (where the site was the same) by 0.007 eV (0.3%), and more held layers by 0.02 eV (1.1%), where the percentages are of those energies' mean size. Its low work function can bring the program's warning of density in the vacuum, but 7.5 Å more vacuum moved the energies of HN(CH₃)₂, CH₃ and Br by at most 0.001 eV (0.1% of their binding).", "method": "Plane-wave PAW DFT in our DFT code. rev-vdW-DF2 made the structures and vibrations, from starts that learned potentials proposed, and r²SCAN+rVV10, optB88-vdW and RPBE are single points on those structures. optB88-vdW is close kin to rev-vdW-DF2, so their agreement shows little, and RPBE has no dispersion, so it binds large fragments too weakly. A star marks what is adsorbed. Each fragment is alone in its cell on a clean face, where a film that grows is crowded and rough. Energies are electronic, with no zero-point energy unless they say so. The slab is Sc32Si32, with its lowest 32 atoms held, in a cell of 1.16 nm² by 25 Å, with a dipole correction. Its k-mesh is 2×2 shifted for structures and 3×3 for energies, which are extrapolated from a Gaussian smearing of 0.2 eV. Each energy had a search for lower electronic states. rev-vdW-DF2's also tested for a magnet, and the other methods have spin only where it found one. Wavenumbers are with the slab held still, so by the reduced mass the stretch of a bond to one of its atoms is too low, by up to about half where that atom is much the lighter. Reactants and products are each at their lowest found, and apart, from runs that aren't among those timed here. Atoms count as bonded within 1.22 times the sum of their covalent radii plus 0.1 Å, and hollows of different stacking aren't told apart.", "search": "The learned potential PET-MAD began 18 scans and 40 guesses with the bonds half made, and refined the lowest, which it also tried at 24 other places. Another learned potential climbed from 32 copies of the lowest tops. DFT tried 4 of the lowest paths, and a lower one may exist. Moves between sites and conformers are taken to be faster than the step. One calculator jumped between all these structures, which is the likely cause of any warning on its trajectory's energy.", "known_errors": ["Against 15 barriers of small molecules on Ru, Rh, Ir and NiAl, derived from measurements (three are those of functionals that match molecular beams, one of them RPBE), the mean absolute error was 0.41 eV (46% of the mean size) in rev-vdW-DF2, 0.50 (55%) in r²SCAN+rVV10, 0.35 (39%) in optB88-vdW and 0.16 (18%) in RPBE. On average rev-vdW-DF2 put the 7 from the gas 0.56 eV (77%) too low, the 5 splittings on the surface 0.29 eV (31%) too low and the 3 recombinations 0.28 eV (22%) too high. In rev-vdW-DF2, 29 differences between them of over 0.2 eV (0.87 on average) were 58% off, and 86% had the right sign. So rev-vdW-DF2 missed our pass mark (0.2 eV and 25%, with differences under 50% off and 85% right in sign). RPBE met it. Trends between faces are barely tested. No measured case had a halogen, a precursor or a large ligand, or was on Mo or a silicide.", "A random 162 steps were searched again on PET-MAD alone, about three times as hard and from another seed. In rev-vdW-DF2 its top was over 0.1 eV lower (about 14% of a typical barrier) in 24, and that much higher in 11. Only 10 of the lower ones were converged saddles that lead to the products, and those were at most 0.5 eV lower.", "As a test of the program alone, VASP made r²SCAN+rVV10 single points on the same structures for 1099 steps of smaller fragments without spin. Its barriers differed from our DFT code's by a mean 0.004 eV (0.6% of their mean size), and by at most 0.03."], "outcome": "The top is a saddle that was converged on DFT's forces, with a negative curvature along its mode. DFT relaxations from its two sides gave the structures before and after it. Those could stop at 0.05 eV/Å, so either may be a shelf and no true minimum.", "top_above_the_reactants_eV": {"rev-vdW-DF2": 0.1, "r²SCAN+rVV10": 0.12, "optB88-vdW": 0.1, "RPBE": 0.1, "range": "0.02 eV, 19% of their mean size (0.02 eV without RPBE)"}, "reaction_energy_eV": {"rev-vdW-DF2": -1.27, "r²SCAN+rVV10": -1.32, "optB88-vdW": -1.3, "RPBE": -1.23, "range": "0.09 eV, 7% of their mean size (0.05 eV without RPBE)", "signs": "agree"}, "rates": {"about": "By transition-state theory, at kT/h over the highest in free energy of the top and the two sides, with no tunnelling, diffusion or count of equivalent paths. Where two fragments meet, a constant is per site, and is to be multiplied by both coverages. The adsorbate's atoms vibrate harmonically on a rigid slab, with imaginary modes and those under 50 cm⁻¹ raised to that, which understates the entropy of what is loosely bound.", "°C": [200, 300, 400], "forward": {"rev-vdW-DF2_zero_point_change_to_the_top_eV": -0.01, "rev-vdW-DF2_prefactor_over_the_top_at_300_°C_per_s": "2.1e+12", "log10_rate_constant_per_s": {"rev-vdW-DF2": [11.3, 11.5, 11.6], "r²SCAN+rVV10": [11.1, 11.3, 11.5], "optB88-vdW": [11.3, 11.5, 11.6], "RPBE": [11.3, 11.5, 11.6], "range": [0.2, 0.2, 0.1], "range_without_RPBE": [0.2, 0.2, 0.1]}}, "backward": {"rev-vdW-DF2_zero_point_change_to_the_top_eV": 0.0, "rev-vdW-DF2_prefactor_over_the_top_at_300_°C_per_s": "2.4e+12", "log10_rate_constant_per_s": {"rev-vdW-DF2": [-2.3, 0.3, 2.1], "r²SCAN+rVV10": [-3.0, -0.3, 1.6], "optB88-vdW": [-2.5, 0.1, 1.9], "RPBE": [-1.8, 0.6, 2.4], "range": [1.2, 0.9, 0.8], "range_without_RPBE": [0.7, 0.6, 0.5]}}}, "in_rev-vdW-DF2": {"apart": {"SiBr2Cl*": "Si to 1 Sc; Br to 2 Sc; Br to 1 Sc", "SiBr2*": "Br to 2 Sc (×2); Si to 4 Sc and 1 Si", "Cl*": "Cl to 2 Sc"}, "along_the_path": {"before": {"eV_against_the_top_on_the_structures_mesh": 0.0, "parting_Cl1–Si2_Å": 2.44, "bonded": "Cl to 2 Sc; Si to 1 Sc and 1 Si; Br to 1 Sc"}, "top": {"eV_against_the_top_on_the_structures_mesh": 0.0, "parting_Cl1–Si2_Å": 2.58, "bonded": "Cl to 2 Sc; Si to 1 Sc and 1 Si; Br to 1 Sc"}, "after": {"eV_against_the_top_on_the_structures_mesh": -0.05, "parting_Cl1–Si2_Å": 3.24, "bonded": "Cl to 2 Sc; Si to 1 Sc; Br to 1 Sc"}}, "at_the_top": {"bonds_to_the_slab_Å": {"Cl1–Sc(s)": [2.68, 2.71], "Si2–Sc(s)": [2.66], "Si2–Si(s)": [2.92], "Br4–Sc(s)": [2.73]}, "own_bonds_Å": {"Cl1–Si2": 2.58, "Si2–Br3": 2.31, "Si2–Br4": 2.51}, "bader_charge_e": -1.22, "bader_charges_e": {"Cl1": -0.71, "Si2": 0.75, "Br3": -0.63, "Br4": -0.62}, "work_function_eV": {"clean": 2.93, "with_it": 4.1}, "d_band_centre_of_the_bonded_atoms_when_clean_eV": 1.38, "largest_move_of_a_slab_atom_Å": 0.17, "wavenumbers_cm-1": "17i 30 41 52 62 99 112 124 146 198 227 351", "structure_Å": "Cl1 0.00 0.00 2.18; Si2 2.35 -1.07 2.15; Br3 2.74 -0.24 4.26; Br4 1.29 -3.26 2.77; Sc(s) 1.02 1.37 0.12; Sc(s) -1.33 -1.16 0.12; Si(s) 1.31 -1.27 -0.58; Sc(s) 3.97 -1.21 0.04; Sc(s) 1.51 -3.89 0.13"}}, "run_times": ["a search for a fragment's poses with the learned potential PET-MAD (68 atoms): 424 s on 16 vCPUs (AMD EPYC).", "a search for a step's saddles with the learned potential PET-MAD (68 atoms): 992 s on 16 vCPUs (AMD EPYC).", "rev-vdW-DF2 search for a saddle and its ends in our DFT code, with the learned potential PET-MAD choosing the steps, 2 runs (68 atoms): 309 to 816 s each on 16 vCPUs (AMD EPYC, Intel Xeon).", "rev-vdW-DF2 relaxation of a slab in our DFT code (64 atoms): 66 s on 16 vCPUs (Intel Xeon).", "rev-vdW-DF2 single point on a slab in our DFT code, with a search for lower electronic states, 3 runs (64 to 68 atoms): 26 to 242 s each on 16 vCPUs (AMD EPYC, Intel Xeon).", "r²SCAN+rVV10 single point on a slab in our DFT code, with a search for lower electronic states, 2 runs (64 to 68 atoms): 99 to 131 s each on 16 vCPUs (AMD EPYC, Intel Xeon).", "optB88-vdW single point on a slab in our DFT code, with a search for lower electronic states, 2 runs (64 to 68 atoms): 34 to 40 s each on 16 vCPUs (AMD EPYC).", "RPBE single point on a slab in our DFT code, with a search for lower electronic states, 2 runs (64 to 68 atoms): 37 to 48 s each on 16 vCPUs (AMD EPYC, Intel Xeon).", "searches for saddles and their ends with a learned potential, and not DFT (68 atoms): 21 s on one shared H100.", "rev-vdW-DF2 force constants of an adsorbate by finite differences in our DFT code (68 atoms): 475 s on 16 vCPUs (Intel Xeon)."]}